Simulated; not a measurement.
{"formula": "Y2RuF2", "space_group": "I4/mmm", "property": "orbital make-up of the electronic states", "method": {"name": "r²SCAN, with Löwdin's projections of the states", "program": "our DFT code", "known_error": "In our tests on 61 crystals, our DFT code and VASP agreed within 0.05 eV on a centre and 1 point on a share nine times in ten, but another choice of orbitals often changes a share by 10 to 60% of itself, and typically moves a centre by 0.1 eV, or by 0.3 for an early metal's d and 0.7 for a metal's p."}, "notes": ["Our DFT code projects the states on free atoms' orbitals, made orthogonal by Löwdin's method, and our own script averages over energy, so counts and shares are approximate.", "A shell's centre is the mean energy of the middle 80% of its filled states, over all its element's atoms, and its marks are the means around their 10% and 90% points. Its count includes its share of the bonds, so a formally empty shell has one too.", "What a shell has below the lowest energy that is counted, as in the 2s bands of N, O and F, is left out, so its count can be short.", "Energies are from the Fermi level, and states are counted down to −12 eV. A shell may have gaps between its marks, so its centre is a mean and needn't be a level. Weight in a distant band can pull a mark far out, and the centre too.", "Densities of states are of both spins, and are converged to about 5%, except beside narrow peaks and in dips. Those at the Fermi level are averaged over about 0.1 eV, so beside a steep edge they take in its tail.", "The rest of the states lies in shells that aren't named, such as most elements' outer s, or in no orbital, as between the atoms. Most metals' empty p shells aren't projected on, so their neighbours' counts and shares take in part of that weight.", "The d shell of Y is wide enough to take in part of the neighbours' states, so its weight in the filled states and at the Fermi level can be too high."], "values": {"filled_shells": {"Y 4d": {"electrons_per_atom": 1.6, "centre_eV": -2.63, "lower_mark_eV": -8.1, "upper_mark_eV": -0.6}, "Ru 4d": {"electrons_per_atom": 7.6, "centre_eV": -1.45, "lower_mark_eV": -2.1, "upper_mark_eV": -0.9}, "F 2p": {"electrons_per_atom": 5.6, "centre_eV": -7.57, "lower_mark_eV": -8.6, "upper_mark_eV": -6.2}}, "states_at_the_fermi_level_per_eV_per_atom": 0.21, "mean_states_per_eV_per_atom_in_ranges_from_the_fermi_level": {"−1.5 to 0 eV": 0.81, "−0.3 to 0 eV": 0.21, "0 to 0.3 eV": 0.17, "0 to 1.5 eV": 0.31}, "shares_at_the_fermi_level_percent": {"Y 4d": 58, "Ru 4d": 15, "F 2p": 3, "the rest": 25}, "states_at_the_fermi_level_per_eV_per_atom_of_its_element": {"Y 4d": 0.3, "Ru 4d": 0.15, "F 2p": 0.014}}, "structure": {"cell": {"a": 3.528, "c": 13.054}, "sites": [["Y", "4e", 0, 0, 0.3726], ["Ru", "2a", 0, 0, 0], ["F", "4d", 0, 0.5, 0.25]], "relaxed_in": "r²SCAN", "starting_structure": "a calculated one from the Alexandria database"}, "ground_state": {"method": "r²SCAN", "program": "our DFT code", "energy_above_hull_meV_per_atom": 70, "magnetic_order": "none"}, "notes_on_the_results": {"notes": ["Within 1.5 eV of the Fermi level the density of states, per eV and atom and averaged over about 0.1 eV, is highest (1.77) at −1.30 eV. It stays above half of that from −2.03 to −0.93 eV, which reaches beyond those 1.5 eV. Within 1.5 eV of the Fermi level it is lowest (0.15) at +0.20 eV."]}, "run_times": {"this_property": ["Our DFT code, r²SCAN single point with density of states (5 atoms, 10×10×10 k-mesh, 19×19×19 k-mesh for the density of states): 11 s on 16 vCPUs (AMD EPYC)."]}}